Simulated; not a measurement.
{"formula": "WFeCo2", "space_group": "P4/mmm", "property": "Bader charges", "method": {"name": "r²SCAN, with Bader's analysis of the density", "program": "our DFT code", "known_error": "In our tests on over 100 crystals, our DFT code's and VASP's mean charges of an element differed by 0.01 e in the median, and by about 0.3 e at most, in perchlorates, where our DFT code's match a calculation with all the electrons."}, "notes": ["A Bader charge is not an oxidation state: in a salt it's usually smaller, and in an alloy it also counts how the atoms share the space.", "Our own script averages the atoms' charges, and gives any maximum of the density on a bond between two like atoms of a non-metal or metalloid to those atoms.", "Electrons between the atoms, as in an electride, count as an atom's unless the density has a maximum there.", "The values leave out spin–orbit coupling.", "The remaining notes are on the crystal's structure and ground state.", "r²SCAN puts the magnetic metals Cr, Fe and Co too low in energy beside many of their compounds, so one that has been made can seem unstable, most of all where that element is among its competing phases.", "r²SCAN can give a metal moments that are too large, or that the real one lacks, and can choose the wrong order."], "structure": {"cell": {"a": 3.624, "c": 3.535}, "sites": [["W", "1a", 0, 0, 0], ["Fe", "1c", 0.5, 0.5, 0], ["Co", "2e", 0, 0.5, 0.5]], "relaxed_in": "r²SCAN", "starting_structure": "a calculated one from the Alexandria database"}, "values": {"mean_charges_e": {"W": 0.63, "Fe": 0.09, "Co": -0.36}, "mean_basin_volumes_Å3": {"W": 13.6, "Fe": 10.5, "Co": 11.2}}, "ground_state": {"method": "r²SCAN", "program": "our DFT code", "energy_above_hull_meV_per_atom": 296, "magnetic_order": "ferromagnetic"}, "run_times": {"this_property": ["Our DFT code, r²SCAN single point with Bader charges (4 atoms, 4,212 k-points, spin-polarised): 99 s on 4 vCPUs (Intel Xeon)."]}}